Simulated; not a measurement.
{"material": "amorphous AlSmO₃ on 4H-SiC", "family": "amorphous insulators on GaN and silicon carbide", "design": {"channel": "4H-SiC", "host": "Al", "guest": "Sm", "share": 0.5, "nitrogen": 0}, "what": "one periodic stack of amorphous AlSmO₃ and 4H-SiC(0001), with two interfaces", "formula": "Al20Sm20C120H24O72Si120", "method": "Quenched from the melt with the learned potential PET-MAD, and partly relaxed in r²SCAN (our DFT code) with the channel's inner planes held. The barriers use this stack's line-up, HSE06 edges for the channel, and dielectric-dependent PBE0 edges for the vibrating glass. The channel is two mirrored halves, whose backs are capped with hydrogen and face each other across a gap.", "check_against_measurements": {"summary": "Barriers for holes were compared with 18 photoemission values from three groups, mostly of simple oxides on GaN. A change of insulator within one group's values was 0.63 eV off, against 1.03 eV for predicting no change, but among the metal oxides alone it was hardly better than predicting no change. Barriers for electrons failed the same check (1.6 eV off, no better than no change), and oxynitrides, the interface's own dipole and the other properties are unchecked.", "properties": {"barrier for holes": {"bar": "missed, with an error in a change of 0.63 eV, where 0.5 was allowed and predicting no change gives 1.03", "least_change_taken_as_resolved": "0.65 eV"}}, "failed": {"barrier for electrons": "an error in a change of 1.63 eV, against a bar of 0.50 and 1.60 for predicting no change"}}, "known_limit": "Against 12 measured cases on GaN and SiC, ten of this method's conduction edges were within about 0.8 eV, as often high as low. MgO's was about 3 eV too low, and that of an oxide of Al and Ti 1.5 eV too high. So a change in the barrier for electrons between insulators was no better than predicting none. Where our DFT code holds a lanthanide's 4f shell in the core, it uses pslibrary's PAW files with an added f projector. That projector was set by agreement with VASP, so a repeat in VASP isn't wholly independent.", "caveats": ["The learned potential treated Sm as Y. DFT has Sm with its 4f shell in the core, so the edges leave out any 4f levels.", "By our own rule, a cell is partly crystallised if its cations' strongest Bragg peak is over half a perfect crystal's. Glassy ones have 0.15 to 0.4 of it, and some lie between.", "The hybrid's gaps of these glasses can miss those of real films by about 2 eV either way. Silica's is 9.9 eV against a measured 8.9 (Afanas'ev and Stesmans, 2000), and MgO's barriers on GaN are 2.3 eV for holes and 0.1 for electrons, against a measured 1.2 and 2.8 (Supardan and colleagues, 2019)."], "against_photoemission": "This very pair wasn't compared. In the check's Al₂O₃ on 4H-SiC, the insulator's conduction edge over the channel's valence edge is 0.82 eV below one group's measured value, and the barrier for holes is 0.71 eV above one group's measured value. In the check's Al₂Hf₂O₇ on 4H-SiC, the insulator's conduction edge over the channel's valence edge is 0.24 eV below one group's measured value, and the barrier for holes is 1.01 eV above one group's measured value. This design may miss by another amount.", "quench_ps": 13.8, "partly_crystallised": false, "strongest_bragg_peak_of_the_cations": 0.192, "barriers_ev": {"electrons": 0.673, "holes": 2.417}, "r2scan_gap_at_one_k_point_ev": 2.2, "largest_force_left_ev_angstrom": 0.042, "structure_from_learned_potential": {"lattice_angstrom": [[9.228, 5.328, 0.0], [-9.228, 5.328, 0.0], [0.0, 0.0, 44.602]], "sites_fractional": [["Si", 0.9959, 0.5026, 0.6137], ["Si", 0.1622, 0.8372, 0.6146], ["Si", 0.9997, 0.0022, 0.6154], ["Si", 0.1613, 0.3351, 0.6137], ["Si", 0.3317, 0.6665, 0.6163], ["Si", 0.3303, 0.1786, 0.6159], ["Si", 0.5014, 0.506, 0.6169], ["Si", 0.6668, 0.8443, 0.6142], ["Si", 0.4925, 0.9992, 0.6143], ["Si", 0.6613, 0.3299, 0.6145], ["Si", 0.8333, 0.6714, 0.6163], ["Si", 0.837, 0.1707, 0.612], ["C", 0.1655, 0.6701, 0.6015], ["C", 0.3289, 0.0062, 0.6015], ["C", 0.1632, 0.1698, 0.6005], ["C", 0.3329, 0.5011, 0.6015], ["C", 0.4951, 0.8338, 0.6005], ["C", 0.4992, 0.3388, 0.6011], ["C", 0.6669, 0.6725, 0.6022], ["C", 0.8358, 0.0038, 0.5995], ["C", 0.664, 0.1646, 0.6003], ["C", 0.8291, 0.5021, 0.6013], ["C", 0.9969, 0.8344, 0.6005], ["C", 0.9995, 0.3396, 0.5989], ["Si", 0.1668, 0.6674, 0.5584], ["Si", 0.3323, 0.0013, 0.5585], ["Si", 0.1661, 0.167, 0.5582], ["Si", 0.3337, 0.5003, 0.5586], ["Si", 0.4988, 0.8331, 0.5582], ["Si", 0.4996, 0.3345, 0.5585], ["Si", 0.6667, 0.6673, 0.5588], ["Si", 0.834, 0.0003, 0.5577], ["Si", 0.6658, 0.1659, 0.5579], ["Si", 0.8325, 0.5007, 0.5583], ["Si", 0.9991, 0.8332, 0.5581], ["Si", 0.0002, 0.3346, 0.5572], ["C", 0.1667, 0.5, 0.544], ["C", 0.3333, 0.8333, 0.544], ["C", 0.1667, 1.0, 0.544], ["C", 0.3333, 0.3333, 0.544], ["C", 0.5, 0.6667, 0.544], ["C", 0.5, 0.1667, 0.544], ["C", 0.6667, 0.5, 0.544], ["C", 0.8333, 0.8333, 0.544], ["C", 0.6667, 1.0, 0.544], ["C", 0.8333, 0.3333, 0.544], ["C", 0.0, 0.6667, 0.544], ["C", 0.0, 0.1667, 0.544], ["Si", 0.1667, 0.5, 0.5015], ["Si", 0.3333, 0.8333, 0.5015], ["Si", 0.1667, 1.0, 0.5015], ["Si", 0.3333, 0.3333, 0.5015], ["Si", 0.5, 0.6667, 0.5015], ["Si", 0.5, 0.1667, 0.5015], ["Si", 0.6667, 0.5, 0.5015], ["Si", 0.8333, 0.8333, 0.5015], ["Si", 0.6667, 1.0, 0.5015], ["Si", 0.8333, 0.3333, 0.5015], ["Si", 0.0, 0.6667, 0.5015], ["Si", 0.0, 0.1667, 0.5015], ["C", 0.1667, 0.6667, 0.4874], ["C", 0.3333, 0.0, 0.4874], ["C", 0.1667, 0.1667, 0.4874], ["C", 0.3333, 0.5, 0.4874], ["C", 0.5, 0.8333, 0.4874], ["C", 0.5, 0.3333, 0.4874], ["C", 0.6667, 0.6667, 0.4874], ["C", 0.8333, 0.0, 0.4874], ["C", 0.6667, 0.1667, 0.4874], ["C", 0.8333, 0.5, 0.4874], ["C", 0.0, 0.8333, 0.4874], ["C", 0.0, 0.3333, 0.4874], ["Si", 0.1667, 0.6667, 0.4451], ["Si", 0.3333, 0.0, 0.4451], ["Si", 0.1667, 0.1667, 0.4451], ["Si", 0.3333, 0.5, 0.4451], ["Si", 0.5, 0.8333, 0.4451], ["Si", 0.5, 0.3333, 0.4451], ["Si", 0.6667, 0.6667, 0.4451], ["Si", 0.8333, 0.0, 0.4451], ["Si", 0.6667, 0.1667, 0.4451], ["Si", 0.8333, 0.5, 0.4451], ["Si", 0.0, 0.8333, 0.4451], ["Si", 0.0, 0.3333, 0.4451], ["C", 1.0, 0.5, 0.4311], ["C", 0.1667, 0.8333, 0.4311], ["C", 0.0, 0.0, 0.4311], ["C", 0.1667, 0.3333, 0.4311], ["C", 0.3333, 0.6667, 0.4311], ["C", 0.3333, 0.1667, 0.4311], ["C", 0.5, 0.5, 0.4311], ["C", 0.6667, 0.8333, 0.4311], ["C", 0.5, 1.0, 0.4311], ["C", 0.6667, 0.3333, 0.4311], ["C", 0.8333, 0.6667, 0.4311], ["C", 0.8333, 0.1667, 0.4311], ["Si", 1.0, 0.5, 0.3886], ["Si", 0.1667, 0.8333, 0.3886], ["Si", 0.0, 0.0, 0.3886], ["Si", 0.1667, 0.3333, 0.3886], ["Si", 0.3333, 0.6667, 0.3886], ["Si", 0.3333, 0.1667, 0.3886], ["Si", 0.5, 0.5, 0.3886], ["Si", 0.6667, 0.8333, 0.3886], ["Si", 0.5, 1.0, 0.3886], ["Si", 0.6667, 0.3333, 0.3886], ["Si", 0.8333, 0.6667, 0.3886], ["Si", 0.8333, 0.1667, 0.3886], ["C", 0.1667, 0.6667, 0.3745], ["C", 0.3333, 0.0, 0.3745], ["C", 0.1667, 0.1667, 0.3745], ["C", 0.3333, 0.5, 0.3745], ["C", 0.5, 0.8333, 0.3745], ["C", 0.5, 0.3333, 0.3745], ["C", 0.6667, 0.6667, 0.3745], ["C", 0.8333, 0.0, 0.3745], ["C", 0.6667, 0.1667, 0.3745], ["C", 0.8333, 0.5, 0.3745], ["C", 0.0, 0.8333, 0.3745], ["C", 0.0, 0.3333, 0.3745], ["H", 0.1667, 0.6667, 0.3505], ["H", 0.3333, 0.0, 0.3505], ["H", 0.1667, 0.1667, 0.3505], ["H", 0.3333, 0.5, 0.3505], ["H", 0.5, 0.8333, 0.3505], ["H", 0.5, 0.3333, 0.3505], ["H", 0.6667, 0.6667, 0.3505], ["H", 0.8333, 0.0, 0.3505], ["H", 0.6667, 0.1667, 0.3505], ["H", 0.8333, 0.5, 0.3505], ["H", 0.0, 0.8333, 0.3505], ["H", 0.0, 0.3333, 0.3505], ["Si", 0.0013, 0.5009, 0.0009], ["Si", 0.1628, 0.8327, 0.0009], ["Si", 0.9999, 0.0031, 0.0009], ["Si", 0.1679, 0.3337, 0.0034], ["Si", 0.3312, 0.6647, 0.0009], ["Si", 0.3347, 0.1658, 0.001], ["Si", 0.5009, 0.5021, 0.0008], ["Si", 0.6661, 0.8342, 0.9998], ["Si", 0.4951, 0.9921, 0.9982], ["Si", 0.6663, 0.3364, 0.9982], ["Si", 0.8347, 0.6685, 0.0004], ["Si", 0.8325, 0.1649, 0.9988], ["C", 0.1656, 0.6675, 0.015], ["C", 0.3331, 0.9983, 0.0137], ["C", 0.1673, 0.1658, 0.0153], ["C", 0.3336, 0.5004, 0.0151], ["C", 0.4992, 0.8318, 0.0144], ["C", 0.5015, 0.3342, 0.0142], ["C", 0.6679, 0.668, 0.0136], ["C", 0.8331, 0.0013, 0.0143], ["C", 0.6638, 0.1648, 0.011], ["C", 0.8327, 0.5002, 0.0143], ["C", 0.9988, 0.836, 0.0141], ["C", 0.9985, 0.3316, 0.014], ["Si", 0.1665, 0.667, 0.0568], ["Si", 0.3338, 0.9995, 0.0563], ["Si", 0.1667, 0.1662, 0.0572], ["Si", 0.3336, 0.5004, 0.0571], ["Si", 0.4999, 0.8335, 0.0564], ["Si", 0.5009, 0.3337, 0.0564], ["Si", 0.6669, 0.6668, 0.0563], ["Si", 0.8332, 0.0004, 0.0565], ["Si", 0.6659, 0.1661, 0.0554], ["Si", 0.8328, 0.4999, 0.0564], ["Si", 0.9997, 0.8338, 0.0567], ["Si", 0.9992, 0.3327, 0.0567], ["C", 0.1667, 0.5, 0.0704], ["C", 0.3333, 0.8333, 0.0704], ["C", 0.1667, 1.0, 0.0704], ["C", 0.3333, 0.3333, 0.0704], ["C", 0.5, 0.6667, 0.0704], ["C", 0.5, 0.1667, 0.0704], ["C", 0.6667, 0.5, 0.0704], ["C", 0.8333, 0.8333, 0.0704], ["C", 0.6667, 1.0, 0.0704], ["C", 0.8333, 0.3333, 0.0704], ["C", 0.0, 0.6667, 0.0704], ["C", 0.0, 0.1667, 0.0704], ["Si", 0.1667, 0.5, 0.1129], ["Si", 0.3333, 0.8333, 0.1129], ["Si", 0.1667, 1.0, 0.1129], ["Si", 0.3333, 0.3333, 0.1129], ["Si", 0.5, 0.6667, 0.1129], ["Si", 0.5, 0.1667, 0.1129], ["Si", 0.6667, 0.5, 0.1129], ["Si", 0.8333, 0.8333, 0.1129], ["Si", 0.6667, 1.0, 0.1129], ["Si", 0.8333, 0.3333, 0.1129], ["Si", 0.0, 0.6667, 0.1129], ["Si", 0.0, 0.1667, 0.1129], ["C", 0.1667, 0.6667, 0.127], ["C", 0.3333, 0.0, 0.127], ["C", 0.1667, 0.1667, 0.127], ["C", 0.3333, 0.5, 0.127], ["C", 0.5, 0.8333, 0.127], ["C", 0.5, 0.3333, 0.127], ["C", 0.6667, 0.6667, 0.127], ["C", 0.8333, 0.0, 0.127], ["C", 0.6667, 0.1667, 0.127], ["C", 0.8333, 0.5, 0.127], ["C", 0.0, 0.8333, 0.127], ["C", 0.0, 0.3333, 0.127], ["Si", 0.1667, 0.6667, 0.1694], ["Si", 0.3333, 0.0, 0.1694], ["Si", 0.1667, 0.1667, 0.1694], ["Si", 0.3333, 0.5, 0.1694], ["Si", 0.5, 0.8333, 0.1694], ["Si", 0.5, 0.3333, 0.1694], ["Si", 0.6667, 0.6667, 0.1694], ["Si", 0.8333, 0.0, 0.1694], ["Si", 0.6667, 0.1667, 0.1694], ["Si", 0.8333, 0.5, 0.1694], ["Si", 0.0, 0.8333, 0.1694], ["Si", 0.0, 0.3333, 0.1694], ["C", 1.0, 0.5, 0.1833], ["C", 0.1667, 0.8333, 0.1833], ["C", 0.0, 0.0, 0.1833], ["C", 0.1667, 0.3333, 0.1833], ["C", 0.3333, 0.6667, 0.1833], ["C", 0.3333, 0.1667, 0.1833], ["C", 0.5, 0.5, 0.1833], ["C", 0.6667, 0.8333, 0.1833], ["C", 0.5, 1.0, 0.1833], ["C", 0.6667, 0.3333, 0.1833], ["C", 0.8333, 0.6667, 0.1833], ["C", 0.8333, 0.1667, 0.1833], ["Si", 1.0, 0.5, 0.2258], ["Si", 0.1667, 0.8333, 0.2258], ["Si", 0.0, 0.0, 0.2258], ["Si", 0.1667, 0.3333, 0.2258], ["Si", 0.3333, 0.6667, 0.2258], ["Si", 0.3333, 0.1667, 0.2258], ["Si", 0.5, 0.5, 0.2258], ["Si", 0.6667, 0.8333, 0.2258], ["Si", 0.5, 1.0, 0.2258], ["Si", 0.6667, 0.3333, 0.2258], ["Si", 0.8333, 0.6667, 0.2258], ["Si", 0.8333, 0.1667, 0.2258], ["C", 0.1667, 0.6667, 0.2399], ["C", 0.3333, 0.0, 0.2399], ["C", 0.1667, 0.1667, 0.2399], ["C", 0.3333, 0.5, 0.2399], ["C", 0.5, 0.8333, 0.2399], ["C", 0.5, 0.3333, 0.2399], ["C", 0.6667, 0.6667, 0.2399], ["C", 0.8333, 0.0, 0.2399], ["C", 0.6667, 0.1667, 0.2399], ["C", 0.8333, 0.5, 0.2399], ["C", 0.0, 0.8333, 0.2399], ["C", 0.0, 0.3333, 0.2399], ["H", 0.1667, 0.6667, 0.2639], ["H", 0.3333, 0.0, 0.2639], ["H", 0.1667, 0.1667, 0.2639], ["H", 0.3333, 0.5, 0.2639], ["H", 0.5, 0.8333, 0.2639], ["H", 0.5, 0.3333, 0.2639], ["H", 0.6667, 0.6667, 0.2639], ["H", 0.8333, 0.0, 0.2639], ["H", 0.6667, 0.1667, 0.2639], ["H", 0.8333, 0.5, 0.2639], ["H", 0.0, 0.8333, 0.2639], ["H", 0.0, 0.3333, 0.2639], ["O", 0.151, 0.913, 0.7055], ["O", 0.0482, 0.6999, 0.8614], ["O", 0.3501, 0.0311, 0.7625], ["O", 0.9888, 0.4939, 0.6515], ["O", 0.3539, 0.3472, 0.9133], ["O", 0.8027, 0.8668, 0.9044], ["Sm", 0.4895, 0.4848, 0.7499], ["Al", 0.2983, 0.8024, 0.9487], ["O", 0.4423, 0.618, 0.7161], ["O", 0.7475, 0.3754, 0.7598], ["O", 0.1234, 0.4481, 0.6997], ["O", 0.8516, 0.6693, 0.9633], ["Al", 0.0113, 0.1821, 0.9476], ["O", 0.6112, 0.5345, 0.7967], ["O", 0.1721, 0.3208, 0.9656], ["O", 0.275, 0.6391, 0.8205], ["O", 0.0341, 0.4415, 0.8772], ["Al", 0.8507, 0.5099, 0.9493], ["O", 0.6127, 0.5551, 0.8935], ["Sm", 0.6661, 0.1141, 0.8464], ["Sm", 0.2634, 0.6622, 0.8687], ["O", 0.5807, 0.119, 0.8971], ["O", 0.5062, 0.518, 0.6543], ["Al", 0.924, 0.5216, 0.875], ["Sm", 0.3873, 0.885, 0.804], ["Al", 0.9704, 0.068, 0.8372], ["O", 0.3194, 0.6652, 0.9646], ["Sm", 0.7416, 0.422, 0.8073], ["O", 0.6717, 0.8737, 0.6499], ["O", 0.862, 0.1142, 0.8619], ["Al", 0.9236, 0.2369, 0.7908], ["O", 0.2784, 0.7943, 0.9107], ["O", 0.3279, 0.2687, 0.8034], ["O", 0.0744, 0.891, 0.7623], ["O", 0.1263, 0.2072, 0.857], ["O", 0.3271, 0.2007, 0.6525], ["O", 0.7947, 0.1261, 0.7628], ["O", 0.8544, 0.528, 0.911], ["O", 0.8918, 0.6677, 0.8091], ["Sm", 0.171, 0.6742, 0.6822], ["Sm", 0.31, 0.4132, 0.6852], ["Al", 0.6941, 0.9417, 0.7772], ["O", 0.5184, 0.8846, 0.7618], ["O", 0.9939, 0.4988, 0.9646], ["Sm", 0.9526, 0.4188, 0.7354], ["O", 0.7499, 0.4048, 0.8592], ["Al", 0.0056, 0.8649, 0.6762], ["O", 0.6535, 0.3144, 0.6506], ["O", 0.921, 0.885, 0.837], ["O", 0.5245, 0.1663, 0.8155], ["O", 0.4825, 0.492, 0.9644], ["Al", 0.6731, 0.7357, 0.8803], ["Sm", 0.637, 0.9356, 0.926], ["O", 0.8432, 0.6791, 0.6545], ["Sm", 0.8739, 0.7324, 0.743], ["Al", 0.0357, 0.8087, 0.8316], ["O", 0.6345, 0.7011, 0.842], ["Al", 0.4396, 0.531, 0.8988], ["O", 0.2199, 0.9644, 0.8282], ["O", 0.6343, 0.9587, 0.8129], ["O", 0.3242, 0.8217, 0.7159], ["O", 0.4726, 0.9599, 0.961], ["O", 0.1607, 0.831, 0.9638], ["Sm", 0.3539, 0.057, 0.6816], ["O", 0.1504, 0.8375, 0.6522], ["Al", 0.2142, 0.8651, 0.7431], ["O", 0.0059, 0.9933, 0.6516], ["Sm", 0.6527, 0.7254, 0.6848], ["O", 0.0038, 0.0191, 0.963], ["Sm", 0.7633, 0.467, 0.6845], ["O", 0.3353, 0.1778, 0.9646], ["O", 0.6701, 0.8437, 0.9639], ["O", 0.327, 0.495, 0.8683], ["Sm", 0.3441, 0.9906, 0.8854], ["O", 0.061, 0.2183, 0.9109], ["Al", 0.2151, 0.5747, 0.7836], ["O", 0.6662, 0.5533, 0.7168], ["O", 0.2056, 0.7227, 0.7691], ["O", 0.9671, 0.6082, 0.7145], ["O", 0.165, 0.024, 0.9036], ["O", 0.8416, 0.2968, 0.6965], ["Sm", 0.675, 0.0708, 0.6786], ["O", 0.385, 0.2126, 0.8665], ["Al", 0.3382, 0.3319, 0.9518], ["Sm", 0.587, 0.1435, 0.7526], ["O", 0.141, 0.333, 0.6506], ["O", 0.3599, 0.545, 0.7769], ["O", 0.5495, 0.15, 0.7071], ["O", 0.0586, 0.4072, 0.7766], ["O", 0.8472, 0.1602, 0.9614], ["Al", 0.9905, 0.3411, 0.6696], ["O", 0.8607, 0.1848, 0.6484], ["O", 0.312, 0.2907, 0.729], ["O", 0.3243, 0.6561, 0.6529], ["O", 0.8369, 0.2837, 0.8174], ["O", 0.7551, 0.8152, 0.7772], ["Sm", 0.4144, 0.5064, 0.8218], ["O", 0.416, 0.8933, 0.8536], ["O", 0.0026, 0.1317, 0.8001], ["O", 0.5111, 0.7262, 0.9], ["O", 0.631, 0.8985, 0.7089], ["Al", 0.4659, 0.7919, 0.7268], ["Sm", 0.978, 0.8577, 0.9275], ["Al", 0.7544, 0.7249, 0.8114], ["O", 0.4788, 0.9959, 0.6511], ["Al", 0.3603, 0.1568, 0.8268], ["O", 0.8724, 0.8384, 0.7035], ["Sm", 0.6114, 0.3493, 0.8975], ["Al", 0.0166, 0.2698, 0.8766], ["O", 0.6828, 0.3611, 0.9612], ["Sm", 0.1923, 0.1267, 0.7658], ["Al", 0.2238, 0.1983, 0.8883]]}, "structure_after_r2scan": {"lattice_angstrom": [[9.228, 5.328, 0.0], [-9.228, 5.328, 0.0], [0.0, 0.0, 44.602]], "sites_fractional": [["Si", 0.9956, 0.498, 0.6137], ["Si", 0.1626, 0.835, 0.6139], ["Si", 0.9997, 0.9984, 0.6154], ["Si", 0.1617, 0.3313, 0.6122], ["Si", 0.3344, 0.6633, 0.6153], ["Si", 0.3307, 0.1752, 0.6149], ["Si", 0.5028, 0.5024, 0.6151], ["Si", 0.6669, 0.8406, 0.6134], ["Si", 0.4921, 0.9969, 0.6144], ["Si", 0.6609, 0.3266, 0.6137], ["Si", 0.8344, 0.6682, 0.6159], ["Si", 0.8371, 0.1677, 0.6113], ["C", 0.1659, 0.667, 0.6016], ["C", 0.3294, 0.0038, 0.601], ["C", 0.1628, 0.1656, 0.5999], ["C", 0.3333, 0.4978, 0.6005], ["C", 0.496, 0.8325, 0.6002], ["C", 0.4994, 0.3353, 0.6001], ["C", 0.6683, 0.6704, 0.6015], ["C", 0.8361, 0.0009, 0.5993], ["C", 0.6641, 0.1617, 0.6], ["C", 0.8296, 0.4991, 0.6012], ["C", 0.9972, 0.8319, 0.6], ["C", 0.9996, 0.3368, 0.5982], ["Si", 0.1666, 0.6667, 0.5585], ["Si", 0.3325, 0.001, 0.5583], ["Si", 0.1658, 0.1659, 0.5579], ["Si", 0.3338, 0.4996, 0.5581], ["Si", 0.499, 0.8331, 0.5581], ["Si", 0.4996, 0.3337, 0.5581], ["Si", 0.6673, 0.6672, 0.5586], ["Si", 0.8343, 0.9998, 0.5576], ["Si", 0.6657, 0.1651, 0.5579], ["Si", 0.8326, 0.5002, 0.5584], ["Si", 0.999, 0.8329, 0.5581], ["Si", 0.0001, 0.3342, 0.5569], ["C", 0.1667, 0.5, 0.544], ["C", 0.3333, 0.8333, 0.544], ["C", 0.1667, 1.0, 0.544], ["C", 0.3333, 0.3333, 0.544], ["C", 0.5, 0.6667, 0.544], ["C", 0.5, 0.1667, 0.544], ["C", 0.6667, 0.5, 0.544], ["C", 0.8333, 0.8333, 0.544], ["C", 0.6667, 1.0, 0.544], ["C", 0.8333, 0.3333, 0.544], ["C", 0.0, 0.6667, 0.544], ["C", 0.0, 0.1667, 0.544], ["Si", 0.1667, 0.5, 0.5015], ["Si", 0.3333, 0.8333, 0.5015], ["Si", 0.1667, 1.0, 0.5015], ["Si", 0.3333, 0.3333, 0.5015], ["Si", 0.5, 0.6667, 0.5015], ["Si", 0.5, 0.1667, 0.5015], ["Si", 0.6667, 0.5, 0.5015], ["Si", 0.8333, 0.8333, 0.5015], ["Si", 0.6667, 1.0, 0.5015], ["Si", 0.8333, 0.3333, 0.5015], ["Si", 0.0, 0.6667, 0.5015], ["Si", 0.0, 0.1667, 0.5015], ["C", 0.1667, 0.6667, 0.4874], ["C", 0.3333, 0.0, 0.4874], ["C", 0.1667, 0.1667, 0.4874], ["C", 0.3333, 0.5, 0.4874], ["C", 0.5, 0.8333, 0.4874], ["C", 0.5, 0.3333, 0.4874], ["C", 0.6667, 0.6667, 0.4874], ["C", 0.8333, 0.0, 0.4874], ["C", 0.6667, 0.1667, 0.4874], ["C", 0.8333, 0.5, 0.4874], ["C", 0.0, 0.8333, 0.4874], ["C", 0.0, 0.3333, 0.4874], ["Si", 0.1667, 0.6667, 0.4451], ["Si", 0.3333, 0.0, 0.4451], ["Si", 0.1667, 0.1667, 0.4451], ["Si", 0.3333, 0.5, 0.4451], ["Si", 0.5, 0.8333, 0.4451], ["Si", 0.5, 0.3333, 0.4451], ["Si", 0.6667, 0.6667, 0.4451], ["Si", 0.8333, 0.0, 0.4451], ["Si", 0.6667, 0.1667, 0.4451], ["Si", 0.8333, 0.5, 0.4451], ["Si", 0.0, 0.8333, 0.4451], ["Si", 0.0, 0.3333, 0.4451], ["C", 1.0, 0.5, 0.4311], ["C", 0.1667, 0.8333, 0.4311], ["C", 0.0, 0.0, 0.4311], ["C", 0.1667, 0.3333, 0.4311], ["C", 0.3333, 0.6667, 0.4311], ["C", 0.3333, 0.1667, 0.4311], ["C", 0.5, 0.5, 0.4311], ["C", 0.6667, 0.8333, 0.4311], ["C", 0.5, 1.0, 0.4311], ["C", 0.6667, 0.3333, 0.4311], ["C", 0.8333, 0.6667, 0.4311], ["C", 0.8333, 0.1667, 0.4311], ["Si", 1.0, 0.5, 0.3886], ["Si", 0.1667, 0.8333, 0.3886], ["Si", 0.0, 0.0, 0.3886], ["Si", 0.1667, 0.3333, 0.3886], ["Si", 0.3333, 0.6667, 0.3886], ["Si", 0.3333, 0.1667, 0.3886], ["Si", 0.5, 0.5, 0.3886], ["Si", 0.6667, 0.8333, 0.3886], ["Si", 0.5, 1.0, 0.3886], ["Si", 0.6667, 0.3333, 0.3886], ["Si", 0.8333, 0.6667, 0.3886], ["Si", 0.8333, 0.1667, 0.3886], ["C", 0.1667, 0.6667, 0.3745], ["C", 0.3333, 0.0, 0.3745], ["C", 0.1667, 0.1667, 0.3745], ["C", 0.3333, 0.5, 0.3745], ["C", 0.5, 0.8333, 0.3745], ["C", 0.5, 0.3333, 0.3745], ["C", 0.6667, 0.6667, 0.3745], ["C", 0.8333, 0.0, 0.3745], ["C", 0.6667, 0.1667, 0.3745], ["C", 0.8333, 0.5, 0.3745], ["C", 0.0, 0.8333, 0.3745], ["C", 0.0, 0.3333, 0.3745], ["H", 0.1667, 0.6667, 0.3505], ["H", 0.3333, 0.0, 0.3505], ["H", 0.1667, 0.1667, 0.3505], ["H", 0.3333, 0.5, 0.3505], ["H", 0.5, 0.8333, 0.3505], ["H", 0.5, 0.3333, 0.3505], ["H", 0.6667, 0.6667, 0.3505], ["H", 0.8333, 0.0, 0.3505], ["H", 0.6667, 0.1667, 0.3505], ["H", 0.8333, 0.5, 0.3505], ["H", 0.0, 0.8333, 0.3505], ["H", 0.0, 0.3333, 0.3505], ["Si", 0.0051, 0.5004, 0.0013], ["Si", 0.1638, 0.8319, 0.001], ["Si", 0.0008, 0.0026, 0.0006], ["Si", 0.1701, 0.3333, 0.003], ["Si", 0.3341, 0.6652, 0.0012], ["Si", 0.3351, 0.1627, 0.0016], ["Si", 0.5017, 0.501, 0.0002], ["Si", 0.6676, 0.834, 0.9996], ["Si", 0.4974, 0.9934, 0.9993], ["Si", 0.6684, 0.3352, 0.9981], ["Si", 0.8351, 0.6678, 0.0007], ["Si", 0.8357, 0.1656, 0.9985], ["C", 0.1677, 0.6674, 0.0152], ["C", 0.3336, 0.9968, 0.0144], ["C", 0.1683, 0.1653, 0.0153], ["C", 0.3353, 0.5001, 0.0149], ["C", 0.5015, 0.8321, 0.0148], ["C", 0.5029, 0.3334, 0.0139], ["C", 0.6681, 0.6667, 0.0135], ["C", 0.8344, 0.0009, 0.0141], ["C", 0.6667, 0.1656, 0.0111], ["C", 0.8346, 0.4995, 0.0141], ["C", 0.9998, 0.8355, 0.014], ["C", 0.0013, 0.3315, 0.0142], ["Si", 0.1669, 0.6671, 0.0569], ["Si", 0.3335, 0.9991, 0.0566], ["Si", 0.1665, 0.166, 0.0571], ["Si", 0.3339, 0.5003, 0.057], ["Si", 0.5003, 0.8333, 0.0565], ["Si", 0.5012, 0.3336, 0.0563], ["Si", 0.6666, 0.6664, 0.0562], ["Si", 0.8334, 0.0003, 0.0563], ["Si", 0.6666, 0.1663, 0.0554], ["Si", 0.8329, 0.4997, 0.0564], ["Si", 0.9999, 0.8339, 0.0566], ["Si", 0.9998, 0.3326, 0.0566], ["C", 0.1667, 0.5, 0.0704], ["C", 0.3333, 0.8333, 0.0704], ["C", 0.1667, 1.0, 0.0704], ["C", 0.3333, 0.3333, 0.0704], ["C", 0.5, 0.6667, 0.0704], ["C", 0.5, 0.1667, 0.0704], ["C", 0.6667, 0.5, 0.0704], ["C", 0.8333, 0.8333, 0.0704], ["C", 0.6667, 1.0, 0.0704], ["C", 0.8333, 0.3333, 0.0704], ["C", 0.0, 0.6667, 0.0704], ["C", 0.0, 0.1667, 0.0704], ["Si", 0.1667, 0.5, 0.1129], ["Si", 0.3333, 0.8333, 0.1129], ["Si", 0.1667, 1.0, 0.1129], ["Si", 0.3333, 0.3333, 0.1129], ["Si", 0.5, 0.6667, 0.1129], ["Si", 0.5, 0.1667, 0.1129], ["Si", 0.6667, 0.5, 0.1129], ["Si", 0.8333, 0.8333, 0.1129], ["Si", 0.6667, 1.0, 0.1129], ["Si", 0.8333, 0.3333, 0.1129], ["Si", 0.0, 0.6667, 0.1129], ["Si", 0.0, 0.1667, 0.1129], ["C", 0.1667, 0.6667, 0.127], ["C", 0.3333, 0.0, 0.127], ["C", 0.1667, 0.1667, 0.127], ["C", 0.3333, 0.5, 0.127], ["C", 0.5, 0.8333, 0.127], ["C", 0.5, 0.3333, 0.127], ["C", 0.6667, 0.6667, 0.127], ["C", 0.8333, 0.0, 0.127], ["C", 0.6667, 0.1667, 0.127], ["C", 0.8333, 0.5, 0.127], ["C", 0.0, 0.8333, 0.127], ["C", 0.0, 0.3333, 0.127], ["Si", 0.1667, 0.6667, 0.1694], ["Si", 0.3333, 0.0, 0.1694], ["Si", 0.1667, 0.1667, 0.1694], ["Si", 0.3333, 0.5, 0.1694], ["Si", 0.5, 0.8333, 0.1694], ["Si", 0.5, 0.3333, 0.1694], ["Si", 0.6667, 0.6667, 0.1694], ["Si", 0.8333, 0.0, 0.1694], ["Si", 0.6667, 0.1667, 0.1694], ["Si", 0.8333, 0.5, 0.1694], ["Si", 0.0, 0.8333, 0.1694], ["Si", 0.0, 0.3333, 0.1694], ["C", 1.0, 0.5, 0.1833], ["C", 0.1667, 0.8333, 0.1833], ["C", 0.0, 0.0, 0.1833], ["C", 0.1667, 0.3333, 0.1833], ["C", 0.3333, 0.6667, 0.1833], ["C", 0.3333, 0.1667, 0.1833], ["C", 0.5, 0.5, 0.1833], ["C", 0.6667, 0.8333, 0.1833], ["C", 0.5, 1.0, 0.1833], ["C", 0.6667, 0.3333, 0.1833], ["C", 0.8333, 0.6667, 0.1833], ["C", 0.8333, 0.1667, 0.1833], ["Si", 1.0, 0.5, 0.2258], ["Si", 0.1667, 0.8333, 0.2258], ["Si", 0.0, 0.0, 0.2258], ["Si", 0.1667, 0.3333, 0.2258], ["Si", 0.3333, 0.6667, 0.2258], ["Si", 0.3333, 0.1667, 0.2258], ["Si", 0.5, 0.5, 0.2258], ["Si", 0.6667, 0.8333, 0.2258], ["Si", 0.5, 1.0, 0.2258], ["Si", 0.6667, 0.3333, 0.2258], ["Si", 0.8333, 0.6667, 0.2258], ["Si", 0.8333, 0.1667, 0.2258], ["C", 0.1667, 0.6667, 0.2399], ["C", 0.3333, 0.0, 0.2399], ["C", 0.1667, 0.1667, 0.2399], ["C", 0.3333, 0.5, 0.2399], ["C", 0.5, 0.8333, 0.2399], ["C", 0.5, 0.3333, 0.2399], ["C", 0.6667, 0.6667, 0.2399], ["C", 0.8333, 0.0, 0.2399], ["C", 0.6667, 0.1667, 0.2399], ["C", 0.8333, 0.5, 0.2399], ["C", 0.0, 0.8333, 0.2399], ["C", 0.0, 0.3333, 0.2399], ["H", 0.1667, 0.6667, 0.2639], ["H", 0.3333, 0.0, 0.2639], ["H", 0.1667, 0.1667, 0.2639], ["H", 0.3333, 0.5, 0.2639], ["H", 0.5, 0.8333, 0.2639], ["H", 0.5, 0.3333, 0.2639], ["H", 0.6667, 0.6667, 0.2639], ["H", 0.8333, 0.0, 0.2639], ["H", 0.6667, 0.1667, 0.2639], ["H", 0.8333, 0.5, 0.2639], ["H", 0.0, 0.8333, 0.2639], ["H", 0.0, 0.3333, 0.2639], ["O", 0.1582, 0.8899, 0.7058], ["O", 0.0658, 0.6939, 0.864], ["O", 0.359, 0.0052, 0.762], ["O", 0.9879, 0.483, 0.6513], ["O", 0.3766, 0.3268, 0.9142], ["O", 0.7967, 0.8601, 0.9031], ["Sm", 0.4886, 0.4449, 0.7507], ["Al", 0.3055, 0.8079, 0.9505], ["O", 0.4473, 0.5964, 0.717], ["O", 0.7662, 0.3734, 0.7595], ["O", 0.1347, 0.4401, 0.6978], ["O", 0.8508, 0.6664, 0.9637], ["Al", 0.0153, 0.1811, 0.9471], ["O", 0.6274, 0.521, 0.7975], ["O", 0.1769, 0.3195, 0.9651], ["O", 0.2808, 0.6131, 0.8221], ["O", 0.0435, 0.431, 0.8785], ["Al", 0.8603, 0.5132, 0.9509], ["O", 0.6262, 0.5441, 0.8922], ["Sm", 0.679, 0.1059, 0.848], ["Sm", 0.2795, 0.6438, 0.8719], ["O", 0.5833, 0.1047, 0.8977], ["O", 0.5121, 0.5108, 0.652], ["Al", 0.9371, 0.5142, 0.8774], ["Sm", 0.4001, 0.8618, 0.8039], ["Al", 0.9781, 0.049, 0.8394], ["O", 0.3262, 0.6685, 0.965], ["Sm", 0.7601, 0.4103, 0.809], ["O", 0.6718, 0.8652, 0.6493], ["O", 0.8765, 0.1029, 0.8634], ["Al", 0.9412, 0.2127, 0.7915], ["O", 0.3228, 0.8045, 0.9127], ["O", 0.3429, 0.2498, 0.7983], ["O", 0.0862, 0.8566, 0.7636], ["O", 0.1371, 0.1994, 0.8553], ["O", 0.3265, 0.1987, 0.6514], ["O", 0.8155, 0.1092, 0.7626], ["O", 0.8721, 0.5336, 0.9126], ["O", 0.9074, 0.6588, 0.8112], ["Sm", 0.1824, 0.6763, 0.6812], ["Sm", 0.3175, 0.3971, 0.6829], ["Al", 0.712, 0.9266, 0.7778], ["O", 0.5347, 0.8624, 0.7628], ["O", 0.0024, 0.4998, 0.965], ["Sm", 0.9833, 0.4106, 0.7368], ["O", 0.7655, 0.3861, 0.8623], ["Al", 0.0077, 0.8516, 0.675], ["O", 0.6468, 0.3039, 0.6495], ["O", 0.9309, 0.8676, 0.8411], ["O", 0.5385, 0.1557, 0.8135], ["O", 0.4824, 0.4856, 0.9636], ["Al", 0.6764, 0.7222, 0.8796], ["Sm", 0.6123, 0.9152, 0.9245], ["O", 0.8481, 0.6762, 0.6538], ["Sm", 0.8752, 0.699, 0.7445], ["Al", 0.0474, 0.7971, 0.8339], ["O", 0.6399, 0.6883, 0.8415], ["Al", 0.4527, 0.51, 0.9004], ["O", 0.2322, 0.9517, 0.8287], ["O", 0.6526, 0.9514, 0.8126], ["O", 0.3454, 0.8145, 0.7168], ["O", 0.4742, 0.9653, 0.9625], ["O", 0.1623, 0.8289, 0.9637], ["Sm", 0.3603, 0.07, 0.6851], ["O", 0.1502, 0.8359, 0.6512], ["Al", 0.2243, 0.8385, 0.7432], ["O", 0.0048, 0.9855, 0.6518], ["Sm", 0.663, 0.7102, 0.684], ["O", 0.0057, 0.0188, 0.9628], ["Sm", 0.7598, 0.4281, 0.6878], ["O", 0.3344, 0.1676, 0.9652], ["O", 0.6717, 0.8399, 0.9638], ["O", 0.3239, 0.4557, 0.8724], ["Sm", 0.3432, 0.9781, 0.8823], ["O", 0.0789, 0.2163, 0.9109], ["Al", 0.2295, 0.5483, 0.7851], ["O", 0.6664, 0.5322, 0.7171], ["O", 0.209, 0.682, 0.7668], ["O", 0.9781, 0.5929, 0.7146], ["O", 0.1686, 0.0203, 0.9008], ["O", 0.8583, 0.2774, 0.6979], ["Sm", 0.6765, 0.0533, 0.6784], ["O", 0.3962, 0.2112, 0.8628], ["Al", 0.3394, 0.3208, 0.9522], ["Sm", 0.6045, 0.1305, 0.754], ["O", 0.1412, 0.3253, 0.6488], ["O", 0.3835, 0.5366, 0.7785], ["O", 0.5751, 0.1737, 0.7079], ["O", 0.0883, 0.3731, 0.7775], ["O", 0.856, 0.1672, 0.9613], ["Al", 0.9975, 0.3335, 0.6689], ["O", 0.8623, 0.1811, 0.6475], ["O", 0.314, 0.2482, 0.7242], ["O", 0.3347, 0.6506, 0.6516], ["O", 0.8598, 0.2704, 0.8169], ["O", 0.7735, 0.8026, 0.7789], ["Sm", 0.4217, 0.476, 0.824], ["O", 0.4357, 0.8766, 0.8538], ["O", 0.0054, 0.0962, 0.8013], ["O", 0.508, 0.6983, 0.8985], ["O", 0.6399, 0.8822, 0.7101], ["Al", 0.4763, 0.77, 0.7282], ["Sm", 0.9761, 0.8527, 0.9262], ["Al", 0.7641, 0.7084, 0.8125], ["O", 0.4746, 0.9922, 0.6513], ["Al", 0.3728, 0.1441, 0.8241], ["O", 0.8859, 0.824, 0.7049], ["Sm", 0.6239, 0.3348, 0.9035], ["Al", 0.031, 0.2621, 0.8765], ["O", 0.6892, 0.3595, 0.9606], ["Sm", 0.1818, 0.0917, 0.7636], ["Al", 0.2413, 0.2006, 0.8865]]}, "definitions": "The barrier for holes is the channel's valence edge less the insulator's, and that for electrons is the insulator's conduction edge less the channel's. By our own rule, the glass's valence edge passes over one filled level for every 20 anions, which in oxides usually puts it 0.2 to 0.7 eV under the highest, and with nitrogen can put it further. Its conduction edge passes over up to as many empty levels that are spread over fewer than ten atoms.", "run_times": ["r²SCAN and HSE06 on the channel's crystal in our DFT code (8 atoms): 8 s on 16 vCPUs (Intel Xeon).", "melt, quench and vibrations of the glass with PET-MAD, 6 runs (105 atoms): 2,243 to 2,611 s each on 4 vCPUs (AMD EPYC).", "r²SCAN relaxation of the glass in our DFT code, 6 runs (105 atoms): 200 to 678 s each on 16 vCPUs (AMD EPYC, Intel Xeon).", "levels of the glass in our DFT code, once with HSE06 and twice with dielectric-dependent PBE0, 6 runs (105 atoms): 163 to 250 s each on 16 vCPUs (AMD EPYC).", "melt and quench of the insulator on the channel with PET-MAD, 10 runs (280 atoms): 1,163 to 2,334 s each on 16 vCPUs (AMD EPYC).", "r²SCAN relaxation of the stack in our DFT code, 10 runs (376 atoms): 213 to 348 s each on 16 vCPUs (AMD EPYC)."]}